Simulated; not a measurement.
{"material": "amorphous SiO₂/largely crystalline HfO₂ with an oxide layer of 50% Ge and 50% Tl", "family": "dipole layers between amorphous silica and largely crystalline hafnia", "design": {"dopant": "Tl", "codopant": "Ge", "share": 50}, "added_cations_1e14_per_cm2": {"Ge": 3.63, "Tl": 3.63}, "method": "Learned potentials made this structure. NEP89 quenched the two films, and PET-MAD relaxed them, and then, with every mass set to 25 u, melted the middle of the stack at 5000 K, held it at 3200 K for 4.5 ps, cooled it to 1400 K in 9 ps and then to 100 K, and relaxed it. r²SCAN at 500 eV (PAW, Γ point, dipole correction) then relaxed it for up to 12 steps, towards 0.12 eV/Å. Atoms tagged 0 stayed where the potentials put them, and those tagged 2 moved as one body. The undoped stacks' and crystalline oxides' values were calculated beforehand in the DFT code, with the same PAW files. A threshold shift is the vacuum step of a blank, which is the same stack with a layer of HfO₂, less this stack's.", "check_against_measurements": "This method missed its check: for six elements, differences between mean shifts were 0.32 V off, where 0.25 was allowed and predicting no change gives 0.44. That supports a large change's direction, and not its size. The other quantities are unchecked. No measured shift was compared for Ge. No measured shift was compared for Tl.", "limits": "There is no silicon channel, gate metal or fixed charge, and the layer was put at the interface by hand. The potentials have no explicit long-range electrostatics. PET-MAD's energies favour large dipoles more than r²SCAN's do, so it probably exaggerates differences between layers. The slab's free faces can set its gap. The melt's height is fixed by an assumed volume for each oxide, which the added thickness mostly repeats.", "note": "This is one small glass. Its step scatters from glass to glass by 0.6 to 1.2 V, depending on the layer, so only the mean of many is a prediction. A state's shares are as the DFT code divides it among the atoms, and another division would give other shares.", "zero_of_the_shifts": "The blank only adds HfO₂ to HfO₂, which should shift nothing, yet its vacuum step lies 0.26 ± 0.05 V from that of the stack with no layer, for an unknown cause. So the zero of these shifts is unsure by about that much, and those from the blank were mostly more negative than the measured ones.", "threshold_shift_of_all_cells_V": {"mean": -0.809, "standard_error": 0.084, "cells": 128, "mean_from_the_stack_with_no_layer": -0.544}, "r2SCAN": {"vacuum_step_hafnia_less_silica_eV": -0.053, "slab_gap_eV": 3.762, "highest_filled_state_shares": {"O": 0.94, "Si": 0.0, "Hf": 0.04, "Ge": 0.0, "Tl": 0.01}, "lowest_empty_state_shares": {"O": 0.45, "Si": 0.02, "Hf": 0.19, "Ge": 0.07, "Tl": 0.27}, "threshold_shift_V": -0.954, "largest_force_left_eV_per_angstrom": 0.11, "dopants": {"Ge": {"effective_coordination_number": 4.19, "oxygen_bond_angstrom": 1.778, "share_of_its_oxygens_on_Si": 0.53, "share_of_its_oxygens_on_Hf": 0.4}, "Tl": {"effective_coordination_number": 3.82, "oxygen_bond_angstrom": 2.653, "share_of_its_oxygens_on_Si": 0.5, "share_of_its_oxygens_on_Hf": 0.56}}, "Si_O_Si_bridges": 43, "oxygens_on_one_Si": 10, "O_O_bonds": 0}, "structure_from_the_learned_potentials": {"cell_angstrom": [10.5, 10.5, 29.0], "elements": "O Si O Si O O O O O O Si O Si O O O O Si O Si O O O Si O O Si O O O O Si Si Si O O Si O Si O O O O O O O Si Si Si O Si O Si Si O Si O O O O Si O Si Si O O O O O O Si O O Hf O O Hf Hf Hf Hf O Hf O O Hf O Hf Hf Hf Hf O Hf O O O Hf O O Hf Hf O O O O O O O O O O O Hf Hf O O O O O Hf O Hf Hf O Hf Hf O O O Hf O O O O O O O Hf O O O O O O O Ge O Tl O O Ge O O O O Ge O O Ge Tl Tl O Tl", "tags": "011100111010010010100100011001100000111000110001110100000111101111111011211212222112122221111221122112222122121211212221211211122221121111121211111111111111111111", "positions_angstrom": [[3.092, 1.121, 7.523], [0.382, 9.423, 10.4], [5.374, 6.218, 9.589], [4.52, 9.375, 12.332], [2.183, 6.984, 5.732], [3.866, 6.94, 7.772], [1.85, 2.226, 9.54], [10.004, 8.392, 9.494], [4.151, 4.931, 14.467], [9.058, 6.115, 8.441], [5.759, 10.117, 15.024], [5.565, 9.463, 7.365], [1.804, 0.98, 8.489], [0.315, 6.102, 10.495], [3.583, 2.873, 5.709], [0.832, 9.074, 6.37], [10.145, 3.568, 9.687], [8.568, 6.41, 6.931], [1.483, 10.221, 9.498], [7.041, 9.083, 7.926], [3.903, 4.361, 8.006], [9.714, 5.512, 15.051], [1.005, 6.893, 8.044], [4.42, 4.039, 6.492], [9.868, 6.897, 6.041], [4.125, 0.118, 11.461], [7.446, 1.967, 14.135], [9.535, 0.22, 5.362], [8.294, 2.97, 7.992], [0.091, 2.0, 11.718], [3.327, 8.734, 13.259], [8.001, 0.454, 5.895], [0.483, 0.132, 6.097], [3.167, 1.306, 5.918], [6.786, 10.088, 5.157], [8.024, 4.979, 6.308], [1.719, 5.604, 11.142], [7.406, 6.768, 11.128], [7.393, 5.195, 11.563], [7.524, 7.674, 7.173], [7.779, 2.079, 5.716], [0.487, 0.898, 7.544], [6.802, 8.673, 9.472], [8.556, 4.868, 12.669], [7.997, 10.326, 7.424], [5.934, 3.531, 6.698], [3.774, 6.914, 6.128], [8.578, 3.203, 9.548], [0.819, 2.918, 10.587], [1.207, 8.646, 11.511], [7.532, 3.424, 6.64], [5.708, 10.142, 18.191], [3.947, 5.738, 8.879], [5.308, 9.598, 5.768], [4.627, 8.132, 5.416], [0.841, 7.464, 6.52], [4.285, 0.281, 5.35], [8.311, 1.814, 10.365], [5.716, 9.755, 13.438], [9.665, 10.21, 11.178], [9.181, 1.188, 11.583], [4.343, 5.45, 5.664], [10.327, 6.844, 9.155], [6.12, 7.462, 10.356], [7.628, 4.302, 10.239], [2.053, 6.282, 12.555], [1.62, 4.014, 11.443], [2.852, 5.772, 10.021], [8.253, 1.196, 12.914], [1.712, 0.873, 5.286], [8.534, 4.725, 14.337], [6.082, 2.764, 13.722], [3.82, 3.09, 21.836], [4.253, 10.067, 19.777], [0.333, 3.298, 18.003], [9.02, 8.337, 23.791], [7.21, 8.474, 17.817], [10.317, 3.086, 23.419], [2.406, 8.338, 22.318], [5.069, 3.086, 23.42], [6.54, 10.086, 22.028], [6.636, 4.668, 18.388], [8.235, 10.289, 18.126], [9.069, 6.585, 21.833], [9.358, 10.115, 19.782], [9.02, 1.339, 23.79], [10.317, 6.585, 23.418], [10.318, 10.085, 23.42], [7.654, 1.336, 22.315], [9.522, 3.031, 19.584], [10.496, 8.397, 19.746], [6.75, 1.32, 18.661], [3.219, 9.408, 18.005], [9.069, 10.085, 21.833], [3.771, 8.339, 23.794], [4.36, 6.885, 19.785], [8.506, 3.093, 14.674], [3.77, 4.843, 23.795], [2.404, 4.839, 22.319], [4.128, 2.927, 19.823], [8.027, 1.337, 20.233], [0.961, 4.836, 23.841], [3.77, 1.339, 23.793], [9.02, 4.838, 23.791], [1.292, 6.588, 22.03], [2.77, 6.551, 18.548], [9.071, 3.086, 21.832], [6.214, 8.335, 23.839], [7.98, 8.325, 19.971], [6.542, 3.086, 22.03], [2.895, 1.332, 20.001], [5.068, 10.085, 23.42], [10.298, 7.417, 16.017], [5.3, 8.477, 20.376], [6.213, 1.336, 23.842], [0.188, 6.524, 17.894], [1.291, 3.086, 22.031], [1.292, 10.088, 22.031], [7.655, 4.836, 22.315], [5.418, 1.265, 20.196], [2.404, 1.337, 22.319], [1.41, 4.876, 18.458], [0.795, 8.894, 16.889], [7.654, 8.337, 22.316], [1.582, 8.166, 18.542], [10.438, 4.922, 19.933], [4.29, 10.272, 15.7], [3.82, 10.087, 21.835], [5.068, 6.585, 23.419], [6.541, 6.586, 22.028], [3.82, 6.589, 21.835], [5.21, 5.015, 19.763], [6.181, 8.802, 15.916], [0.962, 8.336, 23.843], [5.27, 7.624, 17.958], [2.61, 4.322, 19.977], [9.16, 6.536, 19.674], [5.413, 2.856, 18.238], [7.908, 4.859, 20.168], [0.962, 1.335, 23.843], [7.776, 6.435, 18.158], [6.213, 4.835, 23.841], [2.728, 8.459, 20.264], [7.979, 3.053, 18.224], [5.701, 4.496, 13.872], [8.599, 8.181, 16.312], [1.488, 1.132, 17.312], [3.566, 7.381, 15.891], [5.16, 8.132, 11.453], [1.796, 7.978, 13.012], [10.49, 1.206, 19.568], [6.916, 0.802, 15.159], [2.456, 4.788, 16.59], [5.395, 5.175, 16.89], [4.382, 8.744, 16.775], [5.905, 4.92, 12.176], [7.04, 5.286, 14.708], [3.927, 5.661, 16.144], [5.009, 1.871, 10.366], [8.243, 8.448, 13.406], [0.563, 7.998, 14.203], [1.348, 3.761, 14.625]]}, "structure_after_r2SCAN": {"cell_angstrom": [10.5, 10.5, 29.0], "elements": "O Si O Si O O O O O O Si O Si O O O O Si O Si O O O Si O O Si O O O O Si Si Si O O Si O Si O O O O O O O Si Si Si O Si O Si Si O Si O O O O Si O Si Si O O O O O O Si O O Hf O O Hf Hf Hf Hf O Hf O O Hf O Hf Hf Hf Hf O Hf O O O Hf O O Hf Hf O O O O O O O O O O O Hf Hf O O O O O Hf O Hf Hf O Hf Hf O O O Hf O O O O O O O Hf O O O O O O O Ge O Tl O O Ge O O O O Ge O O Ge Tl Tl O Tl", "tags": "011100111010010010100100011001100000111000110001110100000111101111111011211212222112122221111221122112222122121211212221211211122221121111121211111111111111111111", "positions_angstrom": [[3.092, 1.121, 7.523], [0.494, 9.364, 10.387], [5.393, 6.185, 9.567], [4.648, 9.319, 12.329], [2.183, 6.984, 5.732], [3.866, 6.94, 7.772], [1.868, 2.202, 9.552], [10.051, 8.371, 9.503], [4.372, 4.814, 14.441], [9.058, 6.115, 8.441], [5.993, 9.99, 14.983], [5.565, 9.463, 7.365], [1.804, 0.98, 8.489], [0.327, 6.065, 10.498], [3.583, 2.873, 5.709], [0.832, 9.074, 6.37], [10.186, 3.534, 9.659], [8.568, 6.41, 6.931], [1.546, 10.183, 9.45], [7.041, 9.083, 7.926], [3.903, 4.361, 8.006], [10.005, 5.338, 14.938], [1.005, 6.893, 8.044], [4.42, 4.039, 6.492], [9.868, 6.897, 6.041], [4.226, 0.048, 11.444], [7.613, 1.857, 14.105], [9.535, 0.22, 5.362], [8.294, 2.97, 7.992], [0.123, 1.999, 11.722], [3.449, 8.705, 13.268], [8.001, 0.454, 5.895], [0.483, 0.132, 6.097], [3.167, 1.306, 5.918], [6.786, 10.088, 5.157], [8.024, 4.979, 6.308], [1.742, 5.588, 11.146], [7.499, 6.698, 11.047], [7.522, 5.145, 11.534], [7.524, 7.674, 7.173], [7.779, 2.079, 5.716], [0.487, 0.898, 7.544], [6.828, 8.645, 9.463], [8.734, 4.798, 12.582], [7.997, 10.326, 7.424], [5.934, 3.531, 6.698], [3.774, 6.914, 6.128], [8.628, 3.131, 9.54], [0.845, 2.908, 10.593], [1.389, 8.563, 11.429], [7.532, 3.424, 6.64], [6.075, 9.872, 18.087], [3.947, 5.738, 8.879], [5.308, 9.598, 5.768], [4.627, 8.132, 5.416], [0.841, 7.464, 6.52], [4.285, 0.281, 5.35], [8.412, 1.71, 10.311], [5.869, 9.721, 13.382], [9.831, 10.155, 11.204], [9.269, 1.107, 11.556], [4.343, 5.45, 5.664], [10.336, 6.82, 9.164], [6.185, 7.402, 10.342], [7.67, 4.211, 10.229], [2.143, 6.242, 12.545], [1.665, 3.997, 11.431], [2.85, 5.779, 10.005], [8.328, 1.069, 12.86], [1.712, 0.873, 5.286], [8.783, 4.598, 14.246], [6.254, 2.664, 13.707], [4.291, 2.794, 21.752], [4.671, 9.792, 19.701], [0.699, 3.055, 17.912], [9.491, 8.04, 23.707], [7.535, 8.205, 17.798], [10.788, 2.789, 23.335], [2.877, 8.041, 22.234], [5.54, 2.789, 23.336], [7.012, 9.789, 21.944], [7.013, 4.377, 18.288], [8.608, 10.0, 18.048], [9.54, 6.288, 21.749], [9.777, 9.841, 19.69], [9.491, 1.042, 23.706], [10.788, 6.288, 23.334], [10.789, 9.788, 23.336], [8.125, 1.039, 22.231], [9.909, 2.756, 19.494], [10.922, 8.124, 19.71], [7.164, 1.039, 18.566], [3.567, 9.171, 17.959], [9.54, 9.788, 21.749], [4.242, 8.042, 23.71], [4.772, 6.593, 19.702], [8.718, 2.969, 14.577], [4.242, 4.546, 23.711], [2.876, 4.542, 22.235], [4.546, 2.628, 19.742], [8.465, 1.059, 20.137], [1.432, 4.54, 23.757], [4.242, 1.042, 23.709], [9.492, 4.541, 23.707], [1.763, 6.291, 21.946], [3.165, 6.268, 18.455], [9.542, 2.79, 21.748], [6.685, 8.039, 23.755], [8.41, 8.042, 19.863], [7.013, 2.789, 21.946], [3.322, 1.035, 19.934], [5.539, 9.788, 23.336], [10.624, 7.197, 15.98], [5.757, 8.18, 20.22], [6.684, 1.039, 23.757], [0.545, 6.259, 17.834], [1.762, 2.79, 21.947], [1.763, 9.791, 21.947], [8.126, 4.539, 22.231], [5.857, 0.982, 20.107], [2.875, 1.041, 22.235], [1.786, 4.606, 18.418], [1.121, 8.65, 16.87], [8.125, 8.04, 22.232], [1.977, 7.891, 18.489], [10.861, 4.652, 19.888], [4.547, 10.091, 15.693], [4.291, 9.791, 21.751], [5.539, 6.289, 23.335], [7.012, 6.289, 21.944], [4.291, 6.292, 21.751], [5.65, 4.735, 19.692], [6.497, 8.639, 15.772], [1.434, 8.04, 23.759], [5.608, 7.368, 17.813], [3.048, 4.033, 19.881], [9.558, 6.243, 19.588], [5.807, 2.561, 18.14], [8.352, 4.53, 20.055], [1.434, 1.039, 23.759], [8.107, 6.153, 18.107], [6.684, 4.538, 23.757], [3.182, 8.145, 20.18], [8.369, 2.764, 18.121], [5.932, 4.405, 13.884], [8.904, 7.892, 16.278], [1.861, 0.849, 17.226], [3.845, 7.195, 15.844], [5.243, 8.057, 11.457], [1.933, 7.943, 12.973], [10.907, 0.917, 19.422], [7.118, 0.704, 15.154], [2.724, 4.584, 16.509], [5.666, 4.896, 16.837], [4.716, 8.535, 16.704], [6.067, 4.873, 12.198], [7.309, 5.181, 14.674], [4.202, 5.478, 16.138], [4.975, 1.999, 10.65], [8.358, 8.179, 13.642], [0.702, 7.964, 14.161], [1.638, 3.452, 14.649]]}, "run_times": ["melt and quench of 2 cells with the learned potential PET-MAD, 64 runs (162 atoms): 2,270 to 5,699 s each on 4 vCPUs (AMD EPYC, Intel Xeon).", "r²SCAN relaxation, 128 runs (162 atoms): 89 to 699 s each on 16 vCPUs (AMD EPYC, Intel Xeon).", "HSE06 single point, 4 runs (162 atoms): 408 to 1,136 s each on 16 vCPUs (AMD EPYC, Intel Xeon)."]}